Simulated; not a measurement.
{"material": "Cs5Cd2Tl11", "space_group": "Amm2 (38)", "method": "Plane-wave PAW DFT in our DFT code, on a perfect, fully ordered crystal, which may really be disordered, or stable only at another pressure or temperature. The main method, r²SCAN, relaxed it at 0 K within its space group, and searched its primitive cell for a lower electronic or magnetic state. Its Fermi surface is in r²SCAN, PBEsol, LAK (the meta-GGA of Lebeda, Aschebrock and Kümmel), HSE06 and r²SCAN with spin–orbit coupling, all from that structure and any moments, with no further search. Spin–orbit coupling is left out unless it's named. The interpolated bands were cut into sheets at a row of energies, for a thermal mean at 295 K, and Chambers's formula was summed over the electrons' semiclassical orbits on them, without magnetic breakdown. Except in any section on phonons, the scattering isn't calculated. Every state is assumed to have either the same mean free path λ or the same relaxation time, whose size then cancels from the weak-field Hall coefficient. In r²SCAN, PBEsol, HSE06 and r²SCAN with spin–orbit coupling the sheets are the program's coarser ones, since the run with the usual ones failed. The Hall tensors for assumed scattering in r²SCAN, PBEsol, LAK, HSE06 and r²SCAN with spin–orbit coupling, at 295 and 0 K, and any bands' parts of them, come instead from further runs, in which our own code summed the weak-field limit of Chambers's formula over the sheets' triangles, with no orbits. Those sheets were cut at the usual accuracy.", "definitions": "The Hall tensor R is that of E = (R B) × J, and is negative for electrons. Its mean is a third of its trace. The Hall density is 1/|eR|, from that mean, and counts the carriers only for a single round pocket. ρλ is the resistivity times an equal path, and its mean is that of the mean conductivity. The Hall mobility is the size of the mean R over the mean resistivity, so in an anisotropic metal it mixes directions. It's left out where the anisotropy is extreme, or puts it above the mobility for every choice of axes. The ballistic conductance is per area of the named plane. x lies along a, y in the plane of a and b, and z at right angles to both.", "tests": "Our tests, as shares of a Hall tensor's largest component (or of 0.5e-10 m³/C, if that is more), for assumed scattering: in the main method, finer meshes and sheets moved about 4,000 metals' tensors at 0 K by a median 0.3%, about one in 100 by over 10%, and the worst by 56%. Our own sum over the triangles stands in for the orbits where the usual sheets failed, where ρλ differs over tenfold between directions, or where the tensors at 0 and 295 K lie very far apart. In PBEsol, VASP with BoltzTraP2 repeated 131 cells of up to 8 atoms within a median 2.5% for equal paths and 5% for equal times, though a tenth were over about 20% off, and the worst 73%. The finer settings moved the mean transverse magnetoresistance at 100 T nm by a median 0.3% of itself and up to 20%, where it's over 0.001%. HSE06's k-mesh is twice as coarse as the others', and neither it nor the phonons' meshes were tested.", "lab_check": "Our Hall coefficients missed their lab check, which was fixed beforehand for equal paths. In 15 nonmagnetic compounds at room temperature, two of them silicides and none an aluminide, the main method's differed from the measured ones by a median 59%, with one sign wrong, and 5 of 14 elements' signs were wrong too. For equal times the compounds' differed by 57%, with no sign wrong. With the phonons' own scattering they differed by 39%, with no sign wrong, in the 14 that gave a value. Most of the measurements are of films or were read off figures, and three doubtful ones were left out. Other studies of three of our worst misses, which we looked for only afterwards, differ from those used by up to tenfold and lie nearer to ours, so these figures may overstate our errors up to twofold.", "doubts": ["Some of these results are doubtful; see the notes after them."], "with_the_phonons'_scattering": "Its phonons weren't calculated, so its stability is unchecked too.", "Hall_coefficient_at_295_K_for_assumed_scattering_1e-10_m3_C": {"r²SCAN": {"equal_mean_free_paths": {"field along a": 133.0, "field along b": 68.8, "field along c": 53.4, "mean": 85.1}, "equal_relaxation_times": {"field along a": 142.0, "field along b": 32.3, "field along c": 29.3, "mean": 67.9}}, "PBEsol": {"equal_mean_free_paths": {"field along a": 42.8, "field along b": 34.0, "field along c": 24.3, "mean": 33.7}, "equal_relaxation_times": {"field along a": 13.4, "field along b": 21.0, "field along c": 13.7, "mean": 16.1}}, "LAK": {"equal_mean_free_paths": {"field along a": 56.2, "field along b": 49.4, "field along c": 33.2, "mean": 46.3}, "equal_relaxation_times": {"field along a": 54.1, "field along b": 24.3, "field along c": 19.7, "mean": 32.7}}, "HSE06": {"equal_mean_free_paths": {"field along a": 144.0, "field along b": 73.4, "field along c": 58.8, "mean": 92.1}, "equal_relaxation_times": {"field along a": 149.0, "field along b": 33.5, "field along c": 31.3, "mean": 71.2}}, "r²SCAN with spin–orbit coupling": {"equal_mean_free_paths": {"field along a": 127.0, "field along b": 128.0, "field along c": 94.8, "mean": 117.0}, "equal_relaxation_times": {"field along a": 184.0, "field along b": 110.0, "field along c": 114.0, "mean": 136.0}}}, "its_mean_for_equal_paths": {"sign": "All 5 methods with a value have it positive, though they share that assumption.", "range_across_methods_1e-10_m3_C": 83.3, "as_percent_of_their_mean_size": 110.0}, "from_that_mean": {"r²SCAN": {"sign": "as of holes", "Hall_density_1e22_per_cm3": 0.0734, "Hall_density_per_atom": 0.0287, "Hall_mobility_for_each_nm_of_path_cm2_V_s": 13.5}, "PBEsol": {"sign": "as of holes", "Hall_density_1e22_per_cm3": 0.185, "Hall_density_per_atom": 0.0724, "Hall_mobility_for_each_nm_of_path_cm2_V_s": 5.54}, "LAK": {"sign": "as of holes", "Hall_density_1e22_per_cm3": 0.135, "Hall_density_per_atom": 0.0528, "Hall_mobility_for_each_nm_of_path_cm2_V_s": 7.35}, "HSE06": {"sign": "as of holes", "Hall_density_1e22_per_cm3": 0.0678, "Hall_density_per_atom": 0.0265, "Hall_mobility_for_each_nm_of_path_cm2_V_s": 14.7}, "r²SCAN with spin–orbit coupling": {"sign": "as of holes", "Hall_density_1e22_per_cm3": 0.0535, "Hall_density_per_atom": 0.0209, "Hall_mobility_for_each_nm_of_path_cm2_V_s": 9.44}}, "by_band_in_r²SCAN_for_equal_paths": {"about": "The bands near the Fermi level, upwards in energy, but for those with next to no part. Two that a screw axis sticks together on a face of the zone count as one.", "bands": [{"percent_of_the_conductivity": 46.8, "part_of_the_mean_Hall_coefficient_1e-10_m3_C": 97.7}, {"percent_of_the_conductivity": 53.2, "part_of_the_mean_Hall_coefficient_1e-10_m3_C": -12.7}, {"percent_of_the_conductivity": 0.0, "part_of_the_mean_Hall_coefficient_1e-10_m3_C": -0.013}]}, "magnetoresistance": {"about": "The rise of the resistivity in a field, in % and to no finer than 0.001, for equal paths. It depends only on the field times the path. A mean is over fields and currents along x, y and z. These values have no lab check.", "transverse_mean": {"r²SCAN": {"100 T nm": 4.7, "1000 T nm": 95.0}, "PBEsol": {"100 T nm": 5.0, "1000 T nm": 110.0}, "LAK": {"100 T nm": 4.8, "1000 T nm": 100.0}, "HSE06": {"100 T nm": 4.9, "1000 T nm": 97.0}, "r²SCAN with spin–orbit coupling": {"100 T nm": 5.5, "1000 T nm": 100.0}}, "longitudinal_mean": {"r²SCAN": {"100 T nm": 2.8, "1000 T nm": 31.0}, "PBEsol": {"100 T nm": 2.5, "1000 T nm": 24.0}, "LAK": {"100 T nm": 2.6, "1000 T nm": 25.0}, "HSE06": {"100 T nm": 2.9, "1000 T nm": 30.0}, "r²SCAN with spin–orbit coupling": {"100 T nm": 2.4, "1000 T nm": 28.0}}, "in_r²SCAN_at_100_T_nm": {"field along x": {"current along x": 0.078, "current along y": 1.2, "current along z": 0.98}, "field along y": {"current along x": 1.7, "current along y": 3.2, "current along z": 12.0}, "field along z": {"current along x": 2.5, "current along y": 10.0, "current along z": 5.2}}}, "Fermi_surface": {"r²SCAN": {"rho_lambda_1e-16_ohm_m2": {"along a": 23.8, "along b": 295.0, "along c": 446.0, "mean": 62.9}, "mean_speed_1e5_m_s": 6.64, "ballistic_conductance_1e15_S_m2": {"(001)": 0.0281, "(100)": 0.221, "(010)": 0.0397, "(110)": 0.211, "(101)": 0.204, "(011)": 0.0334, "(111)": 0.196}}, "PBEsol": {"rho_lambda_1e-16_ohm_m2": {"along a": 24.4, "along b": 189.0, "along c": 324.0, "mean": 60.8}, "mean_speed_1e5_m_s": 5.91, "ballistic_conductance_1e15_S_m2": {"(001)": 0.0358, "(100)": 0.219, "(010)": 0.0522, "(110)": 0.21, "(101)": 0.203, "(011)": 0.0422, "(111)": 0.196}}, "LAK": {"rho_lambda_1e-16_ohm_m2": {"along a": 24.6, "along b": 238.0, "along c": 357.0, "mean": 63.0}, "mean_speed_1e5_m_s": 6.23, "ballistic_conductance_1e15_S_m2": {"(001)": 0.0331, "(100)": 0.215, "(010)": 0.0451, "(110)": 0.206, "(101)": 0.199, "(011)": 0.0374, "(111)": 0.192}}, "HSE06": {"rho_lambda_1e-16_ohm_m2": {"along a": 23.6, "along b": 292.0, "along c": 464.0, "mean": 62.7}, "mean_speed_1e5_m_s": 7.42, "ballistic_conductance_1e15_S_m2": {"(001)": 0.0275, "(100)": 0.222, "(010)": 0.0398, "(110)": 0.212, "(101)": 0.205, "(011)": 0.0331, "(111)": 0.197}}, "r²SCAN with spin–orbit coupling": {"rho_lambda_1e-16_ohm_m2": {"along a": 48.5, "along b": 439.0, "along c": 720.0, "mean": 124.0}, "mean_speed_1e5_m_s": 4.25, "ballistic_conductance_1e15_S_m2": {"(001)": 0.0186, "(100)": 0.109, "(010)": 0.0235, "(110)": 0.105, "(101)": 0.101, "(011)": 0.0213, "(111)": 0.0975}}}, "at_0_K": {"Hall_coefficient_1e-10_m3_C": {"r²SCAN": {"equal_mean_free_paths": {"field along a": 177.0, "field along b": 78.1, "field along c": 76.9, "mean": 111.0}, "equal_relaxation_times": {"field along a": 161.0, "field along b": 36.4, "field along c": 40.7, "mean": 79.4}}, "PBEsol": {"equal_mean_free_paths": {"field along a": 73.7, "field along b": 49.2, "field along c": 38.1, "mean": 53.7}, "equal_relaxation_times": {"field along a": 39.5, "field along b": 26.1, "field along c": 18.9, "mean": 28.2}}, "LAK": {"equal_mean_free_paths": {"field along a": 72.7, "field along b": 56.6, "field along c": 47.2, "mean": 58.8}, "equal_relaxation_times": {"field along a": 99.5, "field along b": 28.0, "field along c": 27.8, "mean": 51.8}}, "HSE06": {"equal_mean_free_paths": {"field along a": 185.0, "field along b": 85.1, "field along c": 71.6, "mean": 114.0}, "equal_relaxation_times": {"field along a": 166.0, "field along b": 37.5, "field along c": 37.1, "mean": 80.0}}, "r²SCAN with spin–orbit coupling": {"equal_mean_free_paths": {"field along a": 1.87, "field along b": 99.9, "field along c": 126.0, "mean": 75.8}, "equal_relaxation_times": {"field along a": 295.0, "field along b": 287.0, "field along c": 343.0, "mean": 308.0}}}, "largest_change_of_a_component_with_finer_meshes_and_sheets_in_r²SCAN": {"equal_mean_free_paths": {"1e-10_m3_C": 0.29, "percent_of_the_largest_component": 0.2}, "equal_relaxation_times": {"1e-10_m3_C": 0.12, "percent_of_the_largest_component": 0.1}}}, "copper_calculated_likewise": {"Hall_coefficient_at_295_K_1e-10_m3_C": {"with_the_phonons'_scattering": {"r²SCAN": -0.399, "PBEsol": -0.389, "RPBE": -0.477}, "equal_mean_free_paths": {"r²SCAN": -0.357, "PBEsol": -0.358, "LAK": -0.35, "HSE06": -0.375}, "equal_relaxation_times": {"r²SCAN": -0.452, "PBEsol": -0.453, "LAK": -0.444, "HSE06": -0.472}}, "transverse_magnetoresistance_at_100_T_nm_percent": {"r²SCAN": 0.027, "PBEsol": 0.027, "LAK": 0.027, "HSE06": 0.028}}, "structure_in_r²SCAN": {"conventional_cell": {"lengths_A": [5.701, 18.3478, 13.4595], "angles_deg": [90.0, 90.0, 90.0]}, "primitive_vectors_A": [[5.701, 0.0, 0.0], [0.0, 9.1739, 6.7298], [0.0, -9.1739, 6.7298]], "fractional_sites": [["Cs", 0.0, 0.0001, 0.0001], ["Cs", 0.0, 0.4049, 0.0241], ["Cs", 0.0, 0.0241, 0.4049], ["Cs", 0.5, 0.1163, 0.7337], ["Cs", 0.5, 0.7337, 0.1163], ["Cd", 0.2501, 0.5697, 0.5697], ["Cd", 0.7499, 0.5697, 0.5697], ["Tl", 0.0, 0.351, 0.351], ["Tl", 0.5, 0.2051, 0.2051], ["Tl", 0.5, 0.7908, 0.7908], ["Tl", 0.0, 0.8377, 0.6461], ["Tl", 0.0, 0.6461, 0.8377], ["Tl", 0.0, 0.6555, 0.345], ["Tl", 0.0, 0.345, 0.6555], ["Tl", 0.5, 0.493, 0.2939], ["Tl", 0.5, 0.2939, 0.493], ["Tl", 0.5, 0.7893, 0.482], ["Tl", 0.5, 0.482, 0.7893]]}, "notes_on_the_results": {"doubts": ["In r²SCAN its ρλ differs 19-fold between directions, so a polycrystal's Hall coefficient can lie far from this mean."]}, "run_times": ["r²SCAN relaxation of the crystal, with a search for lower electronic states, in our DFT code (18 atoms): 1,823 s on 32 vCPUs (Intel Xeon).", "r²SCAN Fermi sheets at 295 K, with their orbits in a magnetic field, in our DFT code, in which at least one calculation stopped for want of memory: 1,039 s on 16 vCPUs (Intel Xeon).", "r²SCAN Fermi sheets at 295 K, with their orbits in a magnetic field, in our DFT code (18 atoms): 277 s on 16 vCPUs (AMD EPYC 9755).", "r²SCAN Fermi sheets at 0 K, with their orbits in a magnetic field, in our DFT code, 2 runs (18 atoms): 166 to 234 s each on 16 vCPUs (AMD EPYC, Intel Xeon).", "PBEsol Fermi sheets at 295 K, with their orbits in a magnetic field, in our DFT code, in which at least one calculation stopped for want of memory: 400 s on 16 vCPUs (AMD EPYC).", "PBEsol Fermi sheets at 295 K, with their orbits in a magnetic field, in our DFT code (18 atoms): 111 s on 16 vCPUs (AMD EPYC).", "PBEsol Fermi sheets at 0 K, with their orbits in a magnetic field, in our DFT code (18 atoms): 135 s on 16 vCPUs (AMD EPYC 9755).", "LAK Fermi sheets at 295 K, with their orbits in a magnetic field, in our DFT code (18 atoms): 1,432 s on 16 vCPUs (Intel Xeon).", "LAK Fermi sheets at 0 K, with their orbits in a magnetic field, in our DFT code (18 atoms): 283 s on 16 vCPUs (Intel Xeon).", "HSE06 Fermi sheets at 295 K, with their orbits in a magnetic field, in our DFT code, in which at least one calculation stopped for want of memory: 1,192 s on 16 vCPUs (Intel Xeon).", "HSE06 Fermi sheets at 295 K, with their orbits in a magnetic field, in our DFT code (18 atoms): 142 s on 16 vCPUs (AMD EPYC).", "HSE06 Fermi sheets at 0 K, with their orbits in a magnetic field, in our DFT code (18 atoms): 993 s on 16 vCPUs (Intel Xeon).", "r²SCAN with spin–orbit coupling Fermi sheets at 295 K, with their orbits in a magnetic field, in our DFT code, in which at least one calculation stopped for want of memory: 1,378 s on 16 vCPUs (AMD EPYC).", "r²SCAN with spin–orbit coupling Fermi sheets at 295 K, with their orbits in a magnetic field, in our DFT code (18 atoms): 940 s on 16 vCPUs (AMD EPYC 9755).", "r²SCAN with spin–orbit coupling Fermi sheets at 0 K, with their orbits in a magnetic field, in our DFT code (18 atoms): 1,025 s on 16 vCPUs (AMD EPYC 9755).", "r²SCAN Fermi sheets at 295 K, for the sum over their triangles, in our DFT code (18 atoms): 650 s on 16 vCPUs (AMD EPYC).", "PBEsol Fermi sheets at 295 K, for the sum over their triangles, in our DFT code (18 atoms): 806 s on 16 vCPUs (AMD EPYC).", "LAK Fermi sheets at 295 K, for the sum over their triangles, in our DFT code (18 atoms): 1,866 s on 16 vCPUs (Intel Xeon).", "HSE06 Fermi sheets at 295 K, for the sum over their triangles, in our DFT code (18 atoms): 2,765 s on 16 vCPUs (Intel Xeon).", "r²SCAN with spin–orbit coupling Fermi sheets at 295 K, for the sum over their triangles, in our DFT code, in which at least one calculation stopped for want of memory: 162 s on 16 vCPUs (AMD EPYC).", "r²SCAN with spin–orbit coupling Fermi sheets at 295 K, for the sum over their triangles, in our DFT code, in which at least one calculation stopped for want of memory: 902 s on 32 vCPUs (AMD EPYC).", "r²SCAN with spin–orbit coupling Fermi sheets at 295 K, for the sum over their triangles, in our DFT code (18 atoms): 3,397 s on 32 vCPUs (AMD EPYC).", "r²SCAN Fermi sheets at 0 K, for the sum over their triangles, in our DFT code (18 atoms): 431 s on 16 vCPUs (Intel Xeon)."]}